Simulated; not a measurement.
{"formula": "Zr2Pt4AlSi3", "space_group": "P-4m2", "property": "relaxed structure and formation energy", "method": {"name": "r²SCAN", "program": "dft", "known_error": "On alloys and other crystals with few anions or none in our tests, it missed measured formation enthalpies by 0.05 eV per atom and volumes by 1.5% on average. Its competing phases and elements may have used any of our builds. Put on one zero, their energies agreed within 0.13 meV per atom in nine of ten, but about one magnetic run in fifty ended in another state."}, "notes": ["The values with spin–orbit coupling rest on a further run, with no atom moved. All the others leave it out.", "The hull is built from a list of measured and predicted phases of these elements, in the same method. Most of those were relaxed by a learned potential and then loosely by DFT, which in a few left the potential's cell as it was.", "In our tests the cohesive energies of 22 transition metals missed by 0.4 eV per atom on average, and a compound carries its elements' errors in proportion.", "The states at the Fermi level are averaged over about 0.1 eV.", "A label such as Pt1 counts that element's sites, in the structure's order.", "The formation energy is relative to ω-Zr (lower in r²SCAN than its usual form), fcc Pt, fcc Al and diamond Si.", "Our list of phases has no other structure of this formula, so none was compared."], "structure": {"cell": {"a": 3.896, "c": 10.752}, "sites": [["Zr", "2g", 0, 0.5, 0.226], ["Pt", "1a", 0, 0, 0], ["Pt", "1b", 0.5, 0.5, 0], ["Pt", "2g", 0, 0.5, 0.6427], ["Al", "1c", 0.5, 0.5, 0.5], ["Si", "1d", 0, 0, 0.5], ["Si", "2g", 0, 0.5, 0.8576]], "relaxed_in": "r²SCAN", "before_relaxation": {"source": "a calculated one from the Alexandria database", "space_group": "P-4m2", "cell": {"a": 3.917, "c": 10.823}, "sites": [["Zr", "2g", 0, 0.5, 0.2252], ["Pt", "1a", 0, 0, 0], ["Pt", "1b", 0.5, 0.5, 0], ["Pt", "2g", 0, 0.5, 0.6426], ["Al", "1c", 0.5, 0.5, 0.5], ["Si", "1d", 0, 0, 0.5], ["Si", "2g", 0, 0.5, 0.8575]]}}, "values": {"formation_energy_eV_per_atom": -1.031, "energy_above_hull_meV_per_atom": 76, "cohesive_energy_eV_per_atom": 6.2, "band_gap_eV": 0.0, "states_at_fermi_level_per_eV_per_atom": 0.26, "unenhanced_sommerfeld_coefficient_mJ_per_K2_per_mol_of_atoms": 0.62, "density_g_per_cm3": 10.93, "volume_Å3_per_atom": 16.32, "magnetic_order": "none", "formation_energy_with_spin_orbit_eV_per_atom": -1.022, "band_gap_with_spin_orbit_eV": 0.0, "states_at_fermi_level_with_spin_orbit_per_eV_per_atom": 0.24, "dimensions_of_bonding": 3, "is_polar": false, "nearest_neighbours_Å": {"Pt–Si": 2.31, "Pt–Al": 2.48, "Zr–Si": 2.9}, "neighbours": {"Zr": "6 Si (4 at 2.90 and 2 at 3.53 Å), 8 Pt (4 at 3.10 and 4 at 3.11 Å) and 2 Al at 3.53 Å", "Pt1 and Pt2": "4 Si at 2.48 Å, 4 Pt at 2.75 Å and 4 Zr at 3.11 Å [cuboctahedron]", "Pt3": "3 Si (1 at 2.31 and 2 at 2.48 Å), 2 Al at 2.48 Å and 4 Zr at 3.10 Å", "Al": "4 Pt at 2.48 Å, 4 Si at 2.75 Å and 4 Zr at 3.53 Å", "Si1": "4 Pt at 2.48 Å, 4 Al at 2.75 Å and 4 Zr at 3.53 Å", "Si2": "5 Pt (1 at 2.31 and 4 at 2.48 Å) and 4 Zr at 2.90 Å"}, "shortest_distances_of_other_pairs_Å": {"Zr–Zr": 3.9, "Al–Al": 3.9, "Si–Si": 3.9}, "lowest_mixture_of_other_formulas": [{"formula": "ZrPtSi", "space_group": "Pnma", "share_of_atoms": 0.6, "formation_energy_eV_per_atom": -1.236, "structure_is_from": "the Materials Project"}, {"formula": "Pt4AlSi3", "space_group": "Pm", "share_of_atoms": 0.267, "formation_energy_eV_per_atom": -0.814, "structure_is_by_analogy": true}, {"formula": "PtAl", "space_group": "P2_13", "share_of_atoms": 0.133, "formation_energy_eV_per_atom": -1.11, "structure_is_from": "the Materials Project"}], "energy_above_that_mixture_meV_per_atom": 76}, "notes_on_the_results": {"notes": ["DFT reaches this structure both by itself and after a learned potential has taken the relaxation's first steps. No distortion of lower symmetry was looked for, except any that an order of spins or orbitals brings, so the crystal may be unstable against one.", "No lower state came from starting with parallel or opposed spins."]}, "run_times": {"relaxation_and_ground_state": ["The learned potential PET-MAD, first guess at the structure, which DFT may not use (10 atoms): 15 s on 4 vCPUs (AMD EPYC).", "r²SCAN single point, 11 runs: from 10 s (10 atoms, 196 k-points, light settings) to 44 s (20 atoms, 98 k-points, spin-polarised, light settings) on 4 vCPUs (Intel Xeon), summing to 3.3 min.", "r²SCAN single point, 2 runs (20 atoms, spin-polarised, light settings): 13 s (100 k-points) and 15 s (128 k-points) on 16 vCPUs (AMD EPYC).", "r²SCAN relaxation (10 atoms, 256 k-points, 8 steps): 10 s on 16 vCPUs (AMD EPYC).", "r²SCAN relaxation (10 atoms, 100 k-points, 4 steps): 13 s on 4 vCPUs (Intel Xeon).", "r²SCAN single point with band energies (10 atoms, 294 k-points, bands at 149 k-points): 7 s on 16 vCPUs (AMD EPYC).", "r²SCAN single point with density of states (10 atoms, 128 k-points, 1,024-point k-mesh for the density of states): 22 s on 4 vCPUs (Intel Xeon).", "r²SCAN+SOC single point with density of states (10 atoms, 128 k-points, 1,024-point k-mesh for the density of states): 21 s on 16 vCPUs (AMD EPYC).", "Together these used 34 vCPU-minutes."]}}